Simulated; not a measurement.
{"formula": "Ba2MgPd4Sn3", "space_group": "P-4m2", "property": "Bader charges", "method": {"name": "r²SCAN, with Bader's analysis of the density", "program": "our DFT code", "known_error": "In our tests on over 100 crystals, our DFT code's and VASP's mean charges of an element differed by 0.01 e in the median, and by about 0.3 e at most, in perchlorates, where our DFT code's match a calculation with all the electrons."}, "notes": ["Sites are numbered by element in the order of the structure's list, and are given only where an element's atoms differ by 0.05 e or more.", "A Bader charge is not an oxidation state: in a salt it's usually smaller, and in an alloy it also counts how the atoms share the space.", "Our own script averages the atoms' charges, and gives any maximum of the density on a bond between two like atoms of a non-metal or metalloid to those atoms.", "Electrons between the atoms, as in an electride, count as an atom's unless the density has a maximum there.", "The values leave out spin–orbit coupling."], "structure": {"cell": {"a": 4.731, "c": 10.847}, "sites": [["Ba", "2g", 0, 0.5, 0.2553], ["Mg", "1a", 0, 0, 0], ["Pd", "1c", 0.5, 0.5, 0.5], ["Pd", "1d", 0, 0, 0.5], ["Pd", "2g", 0, 0.5, 0.8724], ["Sn", "1b", 0.5, 0.5, 0], ["Sn", "2g", 0, 0.5, 0.6192]], "relaxed_in": "r²SCAN", "starting_structure": "a calculated one from the Alexandria database"}, "values": {"mean_charges_e": {"Ba": 1.27, "Mg": 1.44, "Pd": -1.04, "Sn": 0.06}, "charges_of_unlike_sites_e": {"Pd1": -0.72, "Pd2": -0.73, "Pd3": -1.36, "Sn1": -0.15, "Sn2": 0.17}, "mean_basin_volumes_Å3": {"Ba": 26.5, "Mg": 8.2, "Pd": 26.6, "Sn": 25.1}}, "ground_state": {"method": "r²SCAN", "program": "our DFT code", "energy_above_hull_meV_per_atom": 41, "magnetic_order": "none"}, "run_times": {"this_property": ["Our DFT code, r²SCAN single point with Bader charges (10 atoms, 384 k-points): 48 s on 4 vCPUs (AMD EPYC)."]}}